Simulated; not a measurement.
{"film": "amorphous Ta₂O₅", "gas": "Kr", "method": "Plane-wave PAW DFT in VASP 6.6.1, at Γ, in fixed periodic cells with one neutral molecule or atom of the gas. The learned potential PET-MAD-S 1.6, with D3, proposed the sites and paths, and chose the optimiser's steps. Any structure here was then relaxed on r²SCAN+rVV10's own forces, with a cutoff of 400 eV and VASP's standard PAW datasets for most non-metals. Those settings also gave the vibrations, and leave multiple bonds such as N₂'s about 1% too long. Energies are single points at those structures, with more accurate datasets and a cutoff of 600 eV, in r²SCAN+rVV10, rev-vdW-DF2, PBE0-D3(BJ) and r²SCAN. The last lacks long-range dispersion, and any of them may prefer another site or path than the first's. Spin is assumed to be absent. Energies have no zero-point or thermal term, unless they say so.", "cells": "The film is modelled by 6 periodic cells, with no surface, which were chosen from 8 for a low energy and a wide gap. First the learned potential PET-MAD-S 1.6 quenched them from the melt at a median of about 70 K/ps, with springs to keep hot anions from pairing. r²SCAN, in an earlier build of our DFT code, then aged each by keeping whichever of over 100 local disturbances lowered it, and r²SCAN+rVV10 relaxed it to zero stress. This case tried 5 of them, with their atoms relaxed again in VASP.", "check_against_measurements": "This case has no verdict of its own. r²SCAN+rVV10's medians, with zero-point energy, were compared with measurements by marks that were set beforehand. Plain, melt-quenched amorphous SiO₂ passes, against silica glass. For He, Ne, H₂, O₂, Ar and N₂ the barriers to diffusion are off by 0.11 eV (14%) on average, and the permeabilities, at 200 to 1,000 °C, by a factor of 5. With Kr too, the permeabilities' activation energies are off by 0.16 eV (19%). Ar's barriers are too high, and O₂'s and N₂'s too low. SiO₂ of ordinary density that was built by bond switching is too open: its permeabilities are about 30 times too high, and their activation energies just miss their mark of 25%. A looser set of four barriers to diffusion, whose real films may differ from these cells, is off by 44%, and misses its mark of 35%. He's in amorphous ZrSiO₄ is within 1%, and water's is too low by under 10% in SiO₂ and by about a quarter in porous SiCOH, but H₂'s in hydrogenated carbon is six times too high. Against membranes that probably have pores or defects, with no mark, the activation energies of He and H₂ in SiC:H are six to eight times too high, and in the most methylated SiCOH, He's is about 20% too high and CO₂'s a third of the measured one. So a deposited film may pass a gas far more easily than these cells do.", "known_errors": "These are of the barrier to permeation in r²SCAN+rVV10, with percentages of the values' mean size. A case's cells scatter by 0.42 eV (37%) on average, as a standard deviation, so a median of five is itself rough. In cells of 22 films, nearly all of light elements, eight k-points or single points in a second code (our DFT code) each moved it by under 0.01 eV (under 1%) on average. Relaxing at the final settings moved it by 0.02 eV (1%), mostly through one cell that fell by a fifth. In the learned potential, eight copies of the cell with one molecule lowered it by 0.04 eV (3%) on average, and by up to 0.12 eV, in the 20 that converged. A harder search from another seed gave the same value, to 0.03 eV, in 24 of 28 cells, a lower one in two, a higher one in one, and no path in one. ", "film_alone": {"atoms_in_a_cell": {"O": 75, "Ta": 30}, "density_g_per_cm3": 7.72, "median_gap_at_Γ_eV": {"r²SCAN+rVV10": 3.7, "rev-vdW-DF2": 3.28, "PBE0-D3(BJ)": 5.52, "r²SCAN": 3.71}}, "definitions": "A cell's path is the lowest that was found on which the gas can go on without end, in any one direction, through the periodic film. A window is a narrow place between two voids, and a top is a maximum of the energy along a path. The barrier to permeation is the highest top's energy minus the free gas's, and is negative where the whole path lies below that. The barrier to diffusion is that top's energy minus the cell's lowest site's, for a gas that has come to equilibrium among the sites. The gas has to stay whole, with no new covalent bond, though it may bind to a metal's ion, and H₂O, NH₃, HF and H₂ to any cation. Nothing here includes pinholes, cracks, grain boundaries, pores wider than a cell or transport after a reaction, any of which can carry far more in a real film. The potential searched the windows, dropping any hop in which the gas reacts, and it alone shows that a path joins up. DFT converged those of its tops that could be the highest, and their rivals, and then relaxed to both sides of the highest. A ring is a loop of the film's bonds at that top. The gas is followed in straight lines from the top to the minima on both sides, and may cross the smallest ring well before or after the top, which counts only if that ring is still whole. A larger ring is also named if one was found around the gas at the top. A top's lowest vibration is taken for the one along the path, and is left out. The gas's vibrations are harmonic, with the film held. One whose force constant is negative or under 0.05 eV/Å² is listed as soft, and is raised to that wherever it's used. The film's strain energy is that of its atoms as they stand, with the gas taken away, minus the relaxed film's. Two of the film's atoms count as bonded up to 0.33 Å beyond their covalent radii's sum, but not a metal to a metal, Si or Ge, nor two cations that only share an edge. A bond is listed as broken or made only if their distance also changes by more than 0.5 Å.", "cells_with_a_value": 5, "doubts": ["Some of these results are doubtful; see the notes after them."], "median_barrier_to_permeation_eV": {"r²SCAN+rVV10": 3.7, "rev-vdW-DF2": 3.82, "PBE0-D3(BJ)": 3.64, "r²SCAN": 4.08}, "methods_with_dispersion_agree_on_that": {"on_the_sign": true, "spread_eV": 0.18, "as_a_percent_of_r²SCAN+rVV10's": 5}, "median_barrier_to_diffusion_eV": {"r²SCAN+rVV10": 3.23, "rev-vdW-DF2": 3.29, "PBE0-D3(BJ)": 3.07, "r²SCAN": 3.21}, "r²SCAN+rVV10's_medians_with_the_gas's_zero-point_energy_eV": {"permeation": 3.72, "diffusion": 3.24}, "rough_permeability": {"about": "By transition-state theory at each cell's highest top alone: (kT/h) × (q_top/q_gas) × exp(−E/kT) × L²/(3V) ÷ RT. E is the barrier to permeation with no zero-point energy, L the path's repeat and V the cell's volume. q_top is the partition function of the gas's vibrations there, less the lowest, and q_gas the free ideal gas's in a unit volume, both from the bottoms of their wells. Every method takes r²SCAN+rVV10's vibrations. For a dilute gas, the flux through a film is this times the difference in pressure, divided by the thickness. It leaves out other paths and tops, tunnelling, the film's own motion and any change in the film on heating. It's therefore uncertain by a power of ten at best, and by many where the barrier is high, the film is cold or the cells differ.", "median_log10_of_mol_per_m_s_Pa": {"25 °C": {"r²SCAN+rVV10": -77.4, "rev-vdW-DF2": -79.6, "PBE0-D3(BJ)": -76.4, "r²SCAN": -83.9}, "200 °C": {"r²SCAN+rVV10": -54.2, "rev-vdW-DF2": -55.6, "PBE0-D3(BJ)": -53.5, "r²SCAN": -58.2}, "400 °C": {"r²SCAN+rVV10": -42.4, "rev-vdW-DF2": -43.4, "PBE0-D3(BJ)": -41.9, "r²SCAN": -45.2}}, "r²SCAN+rVV10's_in_each_cell": {"25 °C": [-77.4, -93.3, -72.9, -50.5, -79.9], "200 °C": [-54.2, -64.1, -51.3, -37.2, -55.8], "400 °C": [-42.4, -49.3, -40.4, -30.5, -43.5]}}, "by_cell": {"cell 1": {"search": "The potential tried 74 windows and relaxed 59 hops among 38 sites, in 37,968 force calls. The path repeats after 11.4 Å. DFT was run at 3 of its 5 tops, and at 8 of rival paths.", "highest_top": {"energy_above_the_free_gas_eV": {"r²SCAN+rVV10": 3.7, "rev-vdW-DF2": 3.87, "PBE0-D3(BJ)": 3.64, "r²SCAN": 4.08}, "r²SCAN+rVV10": {"it_is": "a converged saddle", "zero-point_energy_above_the_free_gas's_eV": 0.02, "gas's_wavenumbers_per_cm": [140, 240], "nearest_contacts_Å": "Kr···O 2.58, Kr···O 2.63, Kr···O 2.72, Kr···Ta 2.73, Kr···O 2.77, Kr···O 2.82", "gas's_Bader_charge": 0.05, "from_its_centre_to_the_untouched_film's_nearest_atom_Å": 1.63, "film's_largest_move_Å": "O 1.49", "film's_strain_energy_eV": 2.25, "film's_bonds_changed": {"broken": {"Ta–O": 2}, "made": {"Ta–O": 1}}, "film's_atoms_within_4_Å_of_that_centre": "O 1.30 1.69 1.45; O 0.22 -2.27 -1.32; O -1.23 -0.18 -2.41; Ta 1.21 0.01 2.45; O -2.03 -1.85 0.33; O -0.96 2.59 -0.57; Ta -1.60 -1.78 -1.50; O 2.00 -1.60 1.79; O 2.68 -1.20 -1.10; Ta 0.17 3.08 0.76; O 0.95 1.68 -2.87; O 3.11 1.83 -0.69; O -0.26 0.74 3.62; O 0.34 -1.65 3.44; O -1.01 2.95 2.22; Ta -0.78 1.23 -3.63; Ta 1.99 -2.98 -1.62; Ta -2.83 -1.85 2.12"}}, "barrier_to_diffusion_eV": {"r²SCAN+rVV10": 3.23, "rev-vdW-DF2": 3.29, "PBE0-D3(BJ)": 3.07, "r²SCAN": 3.21}, "the_step_across_that_top_in_r²SCAN+rVV10": {"gas's_move_Å": 4.8, "film's_largest_move_Å": 1.5, "smallest_ring_found_that_the_gas_passes_through": "Ta₆O₆", "larger_ring_found_around_the_gas_at_the_top": "Ta₈O₈", "top_above_the_minima_on_its_two_sides,_at_the_relaxations'_settings_eV": [0.78, 2.22]}}, "cell 2": {"search": "The potential tried 73 windows and relaxed 107 hops among 53 sites, in 57,995 force calls. The path repeats after 15.8 Å. DFT was run at 3 of its 12 tops, and at 2 of rival paths.", "highest_top": {"energy_above_the_free_gas_eV": {"r²SCAN+rVV10": 4.65, "rev-vdW-DF2": 4.82, "PBE0-D3(BJ)": 4.45, "r²SCAN": 5.04}, "r²SCAN+rVV10": {"it_is": "a converged saddle", "zero-point_energy_above_the_free_gas's_eV": 0.02, "gas's_wavenumbers_per_cm": [160, 240], "nearest_contacts_Å": "Kr···O 2.50, Kr···O 2.57, Kr···O 2.58, Kr···Ta 2.77, Kr···O 2.82, Kr···O 2.89", "gas's_Bader_charge": 0.06, "from_its_centre_to_the_untouched_film's_nearest_atom_Å": 1.66, "film's_largest_move_Å": "O 2.01", "film's_strain_energy_eV": 2.98, "part_of_that_which_stays_once_the_film_is_relaxed_without_the_gas_eV": 1.43, "film's_bonds_changed": {"broken": {"Ta–O": 7}, "made": {"Ta–O": 4}}, "film's_atoms_within_4_Å_of_that_centre": "O 0.69 -0.63 2.32; O 1.39 1.08 -1.88; O -1.94 0.59 -1.60; Ta -0.31 0.44 -2.72; O 2.47 -1.33 0.27; O -1.99 -0.30 2.08; Ta 2.49 -0.22 1.81; Ta -1.37 -2.16 1.84; O -2.47 -2.07 -0.09; O -0.07 -3.10 0.90; O 0.53 -1.24 -2.93; O 2.76 1.56 1.34; Ta -0.55 0.27 3.55; O -2.69 2.15 1.07; Ta -3.32 -0.98 -1.30; O -1.03 2.10 3.14; O -3.95 0.34 0.01; O 0.27 3.69 1.51"}}, "barrier_to_diffusion_eV": {"r²SCAN+rVV10": 3.54, "rev-vdW-DF2": 3.56, "PBE0-D3(BJ)": 3.34, "r²SCAN": 3.51}, "the_step_across_that_top_in_r²SCAN+rVV10": {"gas's_move_Å": 4.0, "film's_largest_move_Å": 0.9, "smallest_ring_found_that_the_gas_passes_through": "Ta₆O₆", "top_above_the_minima_on_its_two_sides,_at_the_relaxations'_settings_eV": [2.54, 1.09]}}, "cell 3": {"search": "The potential tried 73 windows and relaxed 37 hops among 43 sites, in 22,124 force calls. The path repeats after 11.6 Å. DFT was run at 1 of its 6 tops, and at 3 of rival paths.", "highest_top": {"energy_above_the_free_gas_eV": {"r²SCAN+rVV10": 3.43, "rev-vdW-DF2": 3.58, "PBE0-D3(BJ)": 3.41, "r²SCAN": 3.8}, "r²SCAN+rVV10": {"it_is": "a converged saddle", "zero-point_energy_above_the_free_gas's_eV": 0.02, "gas's_wavenumbers_per_cm": [160, 220], "nearest_contacts_Å": "Kr···O 2.55, Kr···O 2.62, Kr···O 2.63, Kr···Ta 2.79, Kr···O 2.84, Kr···O 2.93", "gas's_Bader_charge": 0.05, "from_its_centre_to_the_untouched_film's_nearest_atom_Å": 1.67, "film's_largest_move_Å": "O 1.02", "film's_strain_energy_eV": 1.99, "film's_bonds_changed": {"broken": {"Ta–O": 1}}, "film's_atoms_within_4_Å_of_that_centre": "O 1.17 -2.27 -0.07; O -1.50 -1.32 1.70; O 0.32 2.57 -0.46; Ta 1.60 1.68 -1.55; O -0.01 1.01 -2.65; O -2.44 1.21 1.10; Ta -0.45 -2.75 0.97; Ta -1.19 2.68 0.79; O -0.04 2.19 2.38; O 2.36 0.03 -2.32; O 2.91 1.59 -0.20; O -1.73 -2.80 -0.45; Ta -3.10 -0.36 2.07; O 0.82 -2.94 2.44; O -2.27 3.16 -0.82"}}, "barrier_to_diffusion_eV": {"r²SCAN+rVV10": 2.91, "rev-vdW-DF2": 2.91, "PBE0-D3(BJ)": 2.81, "r²SCAN": 2.9}, "the_step_across_that_top_in_r²SCAN+rVV10": {"gas's_move_Å": 4.5, "film's_largest_move_Å": 1.6, "smallest_ring_found_that_the_gas_passes_through": "Ta₆O₆", "top_above_the_minima_on_its_two_sides,_at_the_relaxations'_settings_eV": [2.0, 2.93]}}, "cell 4": {"search": "The potential tried 72 windows and relaxed 20 hops among 27 sites, in 12,461 force calls. The path repeats after 11.6 Å. DFT was run at 1 of its 4 tops, and at 0 of rival paths.", "highest_top": {"energy_above_the_free_gas_eV": {"r²SCAN+rVV10": 2.11, "rev-vdW-DF2": 2.2, "PBE0-D3(BJ)": 2.23, "r²SCAN": 2.49}, "r²SCAN+rVV10": {"it_is": "a converged saddle", "zero-point_energy_above_the_free_gas's_eV": 0.02, "gas's_wavenumbers_per_cm": [160, 180], "nearest_contacts_Å": "Kr···O 2.75, Kr···O 2.78, Kr···O 2.79, Kr···O 2.87, Kr···O 2.91, Kr···Ta 2.92", "gas's_Bader_charge": 0.01, "from_its_centre_to_the_untouched_film's_nearest_atom_Å": 1.97, "film's_largest_move_Å": "O 0.82", "film's_strain_energy_eV": 1.04, "film's_bonds_changed": {"broken": {"Ta–O": 1}}, "film's_atoms_within_4_Å_of_that_centre": "O 0.41 -2.30 1.45; O 1.47 2.30 -0.50; O 2.13 0.56 1.72; O -2.53 1.06 -0.85; O -0.28 1.11 -2.67; Ta -2.83 -0.47 0.53; O -2.34 -1.41 -1.15; Ta -1.77 -0.19 -2.51; O -2.20 0.34 2.14; Ta 1.48 -1.28 2.50; O 2.78 0.62 -1.52; O -2.23 -2.12 1.26; Ta 1.46 1.77 -2.43; Ta 2.94 1.53 0.40; O -0.09 -3.18 -1.29; Ta -1.08 -3.34 0.30; O 0.42 -0.01 3.61; O -0.75 -1.57 -3.21; O -1.03 3.44 -1.50"}}, "barrier_to_diffusion_eV": {"r²SCAN+rVV10": 2.01, "rev-vdW-DF2": 1.93, "PBE0-D3(BJ)": 2.09, "r²SCAN": 2.05}, "the_step_across_that_top_in_r²SCAN+rVV10": {"gas's_move_Å": 5.6, "film's_largest_move_Å": 0.3, "smallest_ring_found_that_the_gas_passes_through": "Ta₆O₆", "top_above_the_minima_on_its_two_sides,_at_the_relaxations'_settings_eV": [2.0, 1.31]}}, "cell 5": {"search": "The potential tried 71 windows and relaxed 17 hops among 27 sites, in 14,329 force calls. The path repeats after 11.2 Å. DFT was run at 2 of its 5 tops, and at 0 of rival paths.", "highest_top": {"energy_above_the_free_gas_eV": {"r²SCAN+rVV10": 3.84, "rev-vdW-DF2": 3.82, "PBE0-D3(BJ)": 3.87, "r²SCAN": 4.23}, "r²SCAN+rVV10": {"it_is": "a converged saddle", "zero-point_energy_above_the_free_gas's_eV": 0.03, "gas's_wavenumbers_per_cm": [200, 210], "nearest_contacts_Å": "Kr···O 2.65, Kr···O 2.68, Kr···O 2.68, Kr···O 2.70, Kr···Ta 2.70, Kr···Ta 2.78", "gas's_Bader_charge": 0.06, "from_its_centre_to_the_untouched_film's_nearest_atom_Å": 1.27, "film's_largest_move_Å": "O 1.46", "film's_strain_energy_eV": 2.39, "film's_bonds_changed": {"broken": {"Ta–O": 3}, "made": {"Ta–O": 4}}, "film's_atoms_within_4_Å_of_that_centre": "O -1.49 2.15 -0.42; O 0.10 -2.10 -1.66; O 1.87 0.14 1.91; O -2.59 -0.49 0.59; Ta 1.86 -1.05 -1.66; Ta 0.41 1.16 2.49; O -1.93 0.31 -2.08; O 2.22 -1.81 0.06; O 0.88 0.24 -2.77; O -1.43 0.68 2.51; O 0.62 2.68 1.40; Ta -3.05 0.93 -0.57; O 3.05 0.39 -1.35; Ta -0.71 1.17 -3.22; O 0.96 -2.42 2.48; Ta -2.48 -0.96 2.49; Ta 2.65 -1.62 1.93; O -1.63 -2.61 2.28; O 0.02 2.92 -2.72"}}, "barrier_to_diffusion_eV": {"r²SCAN+rVV10": 4.2, "rev-vdW-DF2": 4.1, "PBE0-D3(BJ)": 4.22, "r²SCAN": 4.24}, "the_step_across_that_top_in_r²SCAN+rVV10": {"gas's_move_Å": 4.6, "film's_largest_move_Å": 1.3, "smallest_ring_found_that_the_gas_passes_through": "Ta₆O₆", "top_above_the_minima_on_its_two_sides,_at_the_relaxations'_settings_eV": [3.05, 0.02]}}}, "notes_on_the_results": {"doubts": ["In cell 2, r²SCAN+rVV10 confirmed no saddle at 1 of the path's tops, and slid well aside and below the proposal there, so the value may be too low.", "At cell 3's highest top, the film's relaxation with the gas taken out failed, so that energy may include a settling of the film's own."]}, "run_times": ["r²SCAN+rVV10 relaxation and vibrations of the free gas, in VASP (1 atoms): 47 s on 16 vCPUs (AMD EPYC).", "single points in r²SCAN+rVV10, then rev-vdW-DF2, then r²SCAN, then PBE0-D3(BJ), in VASP, 16 runs (1 to 106 atoms): 177 to 5,590 s each on 16 vCPUs (AMD EPYC, Intel Xeon).", "r²SCAN+rVV10 relaxation of the film alone, in VASP, 10 runs (105 atoms): 457 to 1,817 s each on 16 vCPUs (AMD EPYC, Intel Xeon).", "the search for sites and paths with the learned potential PET-MAD-S 1.6, 5 runs (106 atoms): 1,701 to 8,898 s each on 16 vCPUs (AMD EPYC).", "r²SCAN+rVV10 relaxation of the gas at a site, in VASP, 11 runs (106 atoms): 337 to 627 s each on 16 vCPUs (AMD EPYC, Intel Xeon).", "r²SCAN+rVV10 search for the saddle at a top, in VASP, 23 runs (106 atoms): 626 to 6,393 s each on 16 vCPUs (AMD EPYC, Intel Xeon).", "r²SCAN+rVV10 relaxations from both sides of the highest top, in VASP, 5 runs (106 atoms): 1,849 to 4,739 s each on 16 vCPUs (AMD EPYC, Intel Xeon).", "single points in r²SCAN+rVV10, in VASP, 10 runs (105 atoms): 313 to 1,502 s each on 16 vCPUs (AMD EPYC, Intel Xeon).", "r²SCAN+rVV10 vibrations of the gas in the held film, in VASP, 10 runs (106 atoms): 554 to 1,093 s each on 16 vCPUs (AMD EPYC, Intel Xeon).", "a relaxation of the film alone, in VASP, with no result: 1,221 s on 16 vCPUs (AMD EPYC)."]}